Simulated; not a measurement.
{"formula": "CoRh2Pt8", "space_group": "C2/m", "property": "Bader charges", "method": {"name": "r²SCAN, with Bader's analysis of the density", "program": "our DFT code", "known_error": "In our tests on over 100 crystals, our DFT code's and VASP's mean charges of an element differed by 0.01 e in the median, and by about 0.3 e at most, in perchlorates, where our DFT code's match a calculation with all the electrons."}, "notes": ["A Bader charge is not an oxidation state: in a salt it's usually smaller, and in an alloy it also counts how the atoms share the space.", "Our own script averages the atoms' charges, and gives any maximum of the density on a bond between two like atoms of a non-metal or metalloid to those atoms.", "Electrons between the atoms, as in an electride, count as an atom's unless the density has a maximum there.", "The values leave out spin–orbit coupling.", "The remaining notes are on the crystal's structure and ground state.", "r²SCAN puts the magnetic metals Cr, Fe and Co too low in energy beside many of their compounds, so one that has been made can seem unstable, most of all where that element is among its competing phases.", "The magnetic orders were compared without spin–orbit coupling, which is strong on Rh, and can change which is lowest.", "r²SCAN can give a metal moments that are too large, or that the real one lacks, and can choose the wrong order."], "values": {"mean_charges_e": {"Co": 0.78, "Rh": 0.24, "Pt": -0.16}, "mean_basin_volumes_Å3": {"Co": 9.7, "Rh": 13.5, "Pt": 15.7}}, "structure": {"cell": {"a": 14.047, "b": 3.887, "c": 6.168, "beta": 105.35}, "sites": [["Co", "2a", 0, 0, 0], ["Rh", "4i", 0.2755, 0, 0.3688], ["Pt", "4i", 0.0918, 0, 0.4453], ["Pt", "4i", 0.181, 0, 0.9134], ["Pt", "4i", 0.3653, 0, 0.8189], ["Pt", "4i", 0.4542, 0, 0.2691]], "relaxed_in": "r²SCAN", "starting_structure": "a calculated one from the Alexandria database"}, "ground_state": {"method": "r²SCAN", "program": "our DFT code", "energy_above_hull_meV_per_atom": 7, "magnetic_order": "ferromagnetic"}, "run_times": {"this_property": ["Our DFT code, r²SCAN single point with Bader charges (11 atoms, 600 k-points, spin-polarised): 84 s on 16 vCPUs (AMD EPYC)."]}}